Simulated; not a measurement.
{"material": "amorphous W₅₆N₃₄B₁₀", "nominal_atomic_percent": {"B": 10.0, "N": 34.0, "W": 56.0}, "how_its_cells_were_made": "The learned potential PET-MAD-S 1.6 cooled 6 melts of about 100 atoms (starting temperature 4400 to 4500 K) at 120 K/ps, with its pressure corrected to DFT's, to 45% of their starting temperature, and then to 300 K in a few ps. VASP, in r²SCAN at one k-point, without spin, then relaxed each glass's atoms and volume at 0 K. Springs keep nitrogen atoms from pairing while a cell is hot, so a real melt might lose that nitrogen as gas. So fast a quench leaves more disorder than a real glass has, and the composition may really crystallise or unmix.", "cells": 6, "density": {"method": "The volume that VASP's r²SCAN gave after the learned potential's quench.", "known_error": "Against 31 measured amorphous metals it was 3% high on average, and its root-mean-square error in a change was 9%.", "g_per_cm3": 14.6}, "resistivity": {"method": "Calculated by the Kubo–Greenwood formula, in r²SCAN without spin, by our plane-wave PAW DFT code, at 500 eV on a shifted 3×3×3 mesh. The formula's delta function is broadened to a half-width of 0.1 eV at 1/e of its height. The cells' conductivities are averaged over the axes and then over the cells. The structure is VASP's relaxed one, with no thermal motion, so the temperature enters only by the Fermi function. Spin–orbit coupling, localisation beyond the cell, and a real sample's impurities, voids and surfaces are left out.", "known_error": "It narrowly missed our bar on 93 measured amorphous metals with under 40% of Mn, Fe and Co. It was about 10% low on average, and the root-mean-square error of the logarithm was 26% (32% among films), against 53% for one constant. By a split made afterwards, the 71 that are based on transition metals give 21% against 28%, with 83% of clearly different pairs in the right order, where our bar is 85%. All ten that measure over 300 µΩ cm came out at 0.4 to 0.7 of that. Only one of the 93 held nitrogen, and none was a boride or phosphide of an early transition metal.", "numerical_tests": "In tests on other cells, a 4×4×4 mesh moved seven resistivities by −2 to +7%. In PBEsol, 200 atoms moved three glasses' by about 1%, and raised a better conductor's by 19%. Our own sum on VASP's matrix elements agreed within 3% in three cells, in r²SCAN and PBEsol.", "cautions": ["Some of these results are doubtful; see the notes after them."], "at_300_k_microohm_cm": 246.0, "its_standard_error_over_the_cells": 7.0, "by_cell_microohm_cm": {"1": 276.0, "2": 239.0, "3": 234.0, "4": 225.0, "5": 255.0, "6": 255.0}, "at_other_broadenings_microohm_cm": {"0.05 eV": 266.0, "0.2 eV": 230.0, "0.4 eV": 211.0}, "notes_on_the_results": {"cautions": ["In cells 1, 3, 5 and 6, the program found no broadening at which the conductivity is level at 300 K.", "The ten checked alloys that were calculated at over 200 µΩ cm came out at 0.5 to 1.4 of their measured values, and mostly too low."]}}, "thermal_conductivity": {"method": "The electrons' part is from the same Kubo–Greenwood sums, in r²SCAN without spin, by our plane-wave PAW DFT code. The vibrations' part is by the harmonic theory of Allen and Feldman, in r²SCAN without spin, by our plane-wave PAW DFT code. That relaxed the atoms of cells 1 and 2 again, and found the force constants by perturbation theory, at 500 eV and Γ with the levels smeared by 0.2 eV. They were interpolated to 4×4×4 wavevectors, and the theory's delta function was given a standard deviation of 0.67 to 0.68 meV. The structure is frozen at every temperature. Anharmonicity and the long free paths of sound waves are left out.", "known_error": "It failed our check on 17 totals from laboratories, with a root-mean-square error of the logarithm of 44%, against 42% for a guess from one resistivity for all. Without one paper's three Fe–Sn films, whose values are indirect, those are 27 and 39%. By a split made afterwards, the seven non-magnetic ones, all bulk glasses of Zr or Pd, give 9 and 15%, but are too few to judge by. The electrons' part has the resistivity's error. In five non-magnetic glasses the vibrations' part was 0.4 to 0.8 of what the measured total leaves after the Wiedemann–Franz law. Only room temperature was compared.", "total_at_300_k_w_per_m_k": 3.47, "electrons_part_at_300_k_w_per_m_k": 2.96, "their_lorenz_number_v2_per_k2": 2.43e-08, "vibrations_part_at_300_k_w_per_m_k": 0.51, "total_by_temperature_w_per_m_k": {"100 K": 1.38, "150 K": 1.93, "200 K": 2.45, "250 K": 2.96, "300 K": 3.47, "400 K": 4.51, "500 K": 5.59, "600 K": 6.71}}, "thermopower": {"method": "The same Kubo–Greenwood sums, in r²SCAN without spin, by our plane-wave PAW DFT code.", "known_error": "It isn't converged in the mesh or the broadening, and halving or doubling that flipped its sign in about a third of 270 alloys. In three papers' nine glasses, eight of them based on Ca or Ga, its sign was right, and its root-mean-square error was 4 µV/K, against 6 for guessing zero. It didn't follow their changes with composition.", "at_300_k_microvolt_per_k": -2.0, "its_standard_error_over_the_cells": 2.0, "at_other_broadenings_microvolt_per_k": {"0.05 eV": 2.1, "0.2 eV": -1.3}}, "density_of_states": {"method": "Our sums over the same levels, in r²SCAN without spin, by our plane-wave PAW DFT code, each broadened by exp(−x²/s²) with s = 0.15 eV, and counting both spins.", "known_error": "It wasn't checked against measurements. A measured Sommerfeld coefficient is larger than the bare one, by the electrons' coupling to vibrations and spins.", "at_the_fermi_level_per_ev_and_atom": 0.38, "bare_sommerfeld_coefficient_mj_per_k2_and_mole_of_atoms": 0.88, "by_depth_below_the_fermi_level_per_ev_and_atom": {"0.5 eV": 0.44, "1 eV": 0.47, "1.5 eV": 0.5, "2 eV": 0.55, "2.5 eV": 0.6, "3 eV": 0.59, "3.5 eV": 0.58, "4 eV": 0.56, "4.5 eV": 0.55, "5 eV": 0.52, "5.5 eV": 0.5, "6 eV": 0.54, "6.5 eV": 0.56, "7 eV": 0.58, "7.5 eV": 0.54, "8 eV": 0.45}}, "thermodynamics": {"method": "Our harmonic sums over the modes of cells 1 and 2, in r²SCAN without spin, by our plane-wave PAW DFT code, at constant volume and with no part for electrons or spins.", "known_error": "They weren't checked against measurements. They leave out anharmonicity, expansion, the glass transition and the configurational entropy.", "heat_capacity_j_per_g_k": {"100 K": 0.0961, "150 K": 0.127, "200 K": 0.15, "250 K": 0.168, "300 K": 0.181, "400 K": 0.198, "500 K": 0.207, "600 K": 0.213}, "vibrational_entropy_at_300_k_j_per_k_and_mole_of_atoms": 24.2, "zero_point_energy_mev_per_atom": 60.7}, "run_times": ["r²SCAN ground state and Kubo–Greenwood sums in our DFT code, 6 runs (100 atoms): 117 to 168 s each on 16 vCPUs (AMD EPYC).", "r²SCAN relaxation, perturbation theory and Allen–Feldman sums in our DFT code, 2 runs (100 atoms): 475 to 547 s each on 16 vCPUs (AMD EPYC)."]}